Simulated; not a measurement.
{"formula": "CrAsO4", "space_group": "Pnma", "property": "band gap", "method": {"name": "HSE06, without phonons or spin–orbit coupling", "program": "dft", "known_error": "In our tests on 44 magnetic insulators of 3d metals, HSE06 missed the measured gap, mostly an edge of absorption, by 0.7 eV on average, and was usually too wide."}, "notes": ["The least direct gap is taken within one spin.", "HSE06's band edges were sought on its k-mesh, at points where the ground state's bands lie at or near their edges, and where its own levels pointed to a narrower gap. So a place that symmetry doesn't fix is usually taken from those bands, and is only rough.", "Excitations within a partly filled d shell can absorb light far below this gap.", "Coordinates of k are in the reciprocal axes of the conventional cell.", "The remaining notes are on the crystal's structure and ground state.", "A real form can lie above another if it is made at high pressure or temperature. DFT can also misrank two forms, as r²SCAN puts rutile above anatase, and hcp Co above bcc.", "r²SCAN+U can choose the wrong magnetic order, or give one to a crystal that really has none."], "caution": "The crystal's structure or ground state is in some doubt; see the notes after the results.", "values": {"band_gap_eV": 3.86, "gap_type": "indirect", "valence_top_at": "near k = (0, 0, 0.44)", "conduction_bottom_at": "zone-boundary point k = (0.5, 0, 0.5)", "least_direct_gap_eV": 3.94, "least_direct_gap_at": "zone-boundary point k = (0.5, 0, 0.5)", "sizes_of_the_largest_moments_within_atomic_spheres_μB": {"Cr": 2.43}}, "structure": {"cell": {"a": 8.991, "b": 6.28, "c": 4.778}, "sites": [["Cr", "4a", 0, 0, 0], ["As", "4c", 0.1807, 0.25, 0.4775], ["O", "4c", 0.1144, 0.25, 0.8162], ["O", "4c", 0.3707, 0.25, 0.4125], ["O", "8d", 0.1253, 0.0246, 0.3267]], "relaxed_in": "r²SCAN+U (U = 1 eV on Cr)", "starting_structure": "a calculated one from the Materials Project"}, "ground_state": {"method": "r²SCAN+U", "program": "dft", "energy_above_hull_meV_per_atom": 19, "band_gap_eV": 2.35, "magnetic_order": "ferromagnetic", "kind_of_order_is_decided_in_this_method": false}, "notes_on_the_results": {"notes": ["Both edges belong to the majority spin.", "The remaining notes are on the crystal's structure and ground state.", "The crystal lies 19 meV per atom above another structure of this formula, one from our own calculations in space group Pbcn.", "The magnetic order is undecided, since the lowest states are too close to rank with confidence.", "The gap depends on the order: in r²SCAN+U and on the same k-points, another state, with opposed spins and no net moment, has a gap that is 0.28 eV wider."]}, "run_times": {"this_property": ["HSE06 single point with band energies (24 atoms, 32 k-points, bands at 1 k-point, spin-polarised): 68 s on 16 vCPUs (AMD EPYC)."]}}